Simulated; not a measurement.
{"what": "Decomposition of SiH2Br2 in the gas", "formula": "SiH2Br2", "about": "The first step by which one uncharged molecule falls into two, in the gas, which competes with atomic layer deposition. Routes of several steps, chains of radicals, reactions between molecules and those on surfaces weren't searched, and any of them can be far faster. The molecule is a precursor, a co-reactant or a possible by-product of a cycle that deposits a conductor, and may never have been made. Formulas show which atoms are joined, and no multiple bonds.", "method": {"program": "Our DFT code, in Gaussian basis sets, with all electrons and scalar relativity (X2C), but for the values that are marked as in plane waves.", "search": "The learned potential OrbMol-v2 searched each species' shapes, conformers and spins. It also ranked the breaking of every bond outside a ring, and the usual eliminations, in which an atom or group moves through a ring of up to six to another that then leaves. It sought the saddles of up to six with low products. DFT followed the loss of each ligand from a metal, and what the potential found likeliest of the rest. Retro-ene steps, those that break two bonds of a ring, and most within one alkyl group weren't searched.", "structures": "The lowest few forms of each low spin, and the saddles, were relaxed in PBE0-D3(BJ), which also gave the harmonic vibrations. That used x2c-TZVPPall on C and H, and the energies' basis on other atoms.", "energies": "Single points on those structures, each with a search for lower electronic states, in x2c-TZVPPall (quadruple zeta from K on) with added diffuse functions, and with no counterpoise correction. Open shells are unrestricted, and so is a singlet where that lowers it. Each species has the spin that is lowest in ωB97M-V, which is the main method, and a saddle has the molecule's. ωB97M(2) is a double hybrid, which can fail badly for a partly filled d shell.", "CCSD(T)": "On restricted Hartree–Fock orbitals, in x2c-TZVPPall, plus MP2's change on going to x2c-QZVPPall with added diffuse functions. Hf to Hg instead have cc-pwCVTZ-PP and cc-pwCVQZ-PP, with core potentials. The valence is correlated, with any shells just under it. It isn't extrapolated to a complete basis.", "ωB97M-V in PySCF": "A repeat in a second code, PySCF, on the same structures, in def2-TZVPPD, which has core potentials beyond Kr and otherwise no relativity.", "plane_waves": "Four functionals that are used on metals' surfaces are shown for comparison, and enter no rate. They are PAW single points on the same structures and spins, with 10 Å or more between periodic images, and cutoffs centred on 510 or 570 eV. RPBE has no dispersion, and optB88-vdW is close kin to rev-vdW-DF2, so their agreement shows little.", "thermal_terms": "An ideal gas of rigid rotors with unscaled harmonic vibrations, in one conformer. The entropy of modes under about 100 cm⁻¹ is damped by Grimme's formula. All the methods share these terms, and the spin–orbit shift.", "charges_and_bond_orders": "Intrinsic charges come from our DFT code's own form of intrinsic atomic orbitals, and bond orders are Wiberg–Mayer indices in similar orbitals.", "rates": "A channel with a saddle has transition-state theory's rate, with no tunnelling. One without is a rough ceiling, as no path was calculated: the equilibrium constant, times the rate at which its products would rejoin at every collision of hard spheres 5 Å across. That ceiling and kT/h cap every channel. A barrier to rejoining, a change of spin or the need to line up can make the real rate lower by powers of ten. Each is then slowed to 100 Pa of N2 by Lindemann and Hinshelwood's formula, with strong collisions and harmonic states. They're forward rates alone, and an error of 10 kJ/mol changes one 8-fold at 300 °C. The shared entropies' error can be tenfold too, and isn't in the spread."}, "check_against_measurements": "A check on 9 measured activation energies (of β-hydride elimination from alkyls of B, Al and Ga, and of the decay of SiH4, Si2H6 and GeH4) missed its marks, as only 5 gave a saddle in PBE0. With ωB97M-V added for such saddles, 9 of the same cases give one, and ωB97M-V is off by a mean of 10 kJ/mol (6.3%), and most on Si2H6, whose saddle lies under its products. Its changes between like molecules are 83% off, and too few are clear for a verdict. On 36 measured main-group bond enthalpies (nearly all to H, halogens or alkyls, and none of them to Ga or In), ωB97M-V is off by a mean of 10 kJ/mol (3.1%), and passes the marks that were set beforehand. Those had too few cases like this molecule's fastest channel to check it. Against 5 measured rates of silanes' and aluminium alkyls' eliminations at high pressure, the rates were off by a mean factor of 18.1 in ωB97M-V, 19.8 in PBE0-D3(BJ) and 86.0 in r²SCAN-D4. As free-energy barriers, in ωB97M-V, 8 differences between them of over 0.2 eV (0.68 on average) were 29% off, and 100% had the right sign. So ωB97M-V missed our pass mark (tenfold, with differences under 50% off and 85% right in sign). No transition metal's rate was checked, nor the slowing at low pressure.", "searched": {"starts_of_the_molecule": 16, "channels_ranked_by_the_learned_potential": 5, "saddles_sought": 2, "saddles_that_it_found": 2}, "channels": [{"reaction": "SiH2Br2 → SiHBr + HBr", "how": "Br and H join and leave the same Si", "products_less_the_molecule": {"enthalpy_at_298_K_kJ_per_mol": {"ωB97M-V": 262.8, "PBE0-D3(BJ)": 277.0, "r²SCAN-D4": 284.7, "ωB97M(2)": 269.1, "CCSD(T)": 266.8, "ωB97M-V in PySCF": 263.8}, "agreement": "They agree on its sign, and span 22 kJ/mol, or 8% of ωB97M-V's.", "the_same_in_plane_waves": {"rev-vdW-DF2": 252.5, "r²SCAN+rVV10": 287.6, "optB88-vdW": 254.4, "RPBE": 239.7}, "PBE0-D3(BJ)_entropy_at_298_K_and_1_bar_J_per_mol_K": 152}, "saddle": {"notes": "It's the lowest of 16 tries with the learned potential, refined in ωB97M-V. It was followed downhill to both sides in ωB97M-V. PBE0-D3(BJ) gave no saddle, so for this barrier the molecule's structure and vibrations are ωB97M-V's too.", "over_the_molecule": {"enthalpy_at_298_K_kJ_per_mol": {"ωB97M-V": 270.9, "PBE0-D3(BJ)": 253.5, "r²SCAN-D4": 249.6, "ωB97M(2)": 277.3, "CCSD(T)": 270.8, "ωB97M-V in PySCF": 272.8}, "agreement": "They agree on its sign, and span 28 kJ/mol, or 10% of ωB97M-V's.", "the_same_in_plane_waves": {"rev-vdW-DF2": 224.5, "r²SCAN+rVV10": 250.4, "optB88-vdW": 228.5, "RPBE": 223.6}, "ωB97M-V_entropy_at_298_K_and_1_bar_J_per_mol_K": 19}, "in_ωB97M-V": {"imaginary_wavenumber_cm⁻¹": 718, "breaking": [{"bond": "Si–Br", "length_Å": 2.721, "PBE0_order": 0.61}, {"bond": "Si–H", "length_Å": 1.71, "PBE0_order": 0.5}], "forming": [{"bond": "Br–H", "length_Å": 1.629, "PBE0_order": 0.46}], "atoms_Å": "Br 0.000 0.000 0.000; Si -2.177 -1.170 1.139; H -3.014 -0.015 0.714; H -0.788 -1.415 0.172; Br -1.858 -0.751 3.298"}}, "forward_rate_at_300_°C": {"log10_per_s_in_100_Pa_of_N2": {"ωB97M-V": -11.2, "PBE0-D3(BJ)": -11.2, "r²SCAN-D4": -11.9, "ωB97M(2)": -11.8, "CCSD(T)": -11.2}, "in_ωB97M-V": {"at_high_pressure": {"log10_per_s": -10.7, "Arrhenius_energy_kJ_per_mol": 274, "log10_of_the_prefactor_per_s": 14.3}, "log10_of_the_share_of_10_Pa_of_this_reactant_that_this_step_alone_would_split_at_equilibrium": -6.0}}}, {"reaction": "SiH2Br2 → SiBr2 + H2", "how": "H and H join and leave the same Si", "products_less_the_molecule": {"enthalpy_at_298_K_kJ_per_mol": {"ωB97M-V": 135.8, "PBE0-D3(BJ)": 147.4, "r²SCAN-D4": 147.4, "ωB97M(2)": 141.2, "CCSD(T)": 143.0, "ωB97M-V in PySCF": 139.1}, "agreement": "They agree on its sign, and span 12 kJ/mol, or 9% of ωB97M-V's.", "the_same_in_plane_waves": {"rev-vdW-DF2": 114.3, "r²SCAN+rVV10": 148.1, "optB88-vdW": 114.3, "RPBE": 109.5}, "PBE0-D3(BJ)_entropy_at_298_K_and_1_bar_J_per_mol_K": 125}, "saddle": {"notes": "It's the lowest of 16 tries with the learned potential, refined in PBE0-D3(BJ). It was followed downhill to both sides in PBE0-D3(BJ).", "over_the_molecule": {"enthalpy_at_298_K_kJ_per_mol": {"ωB97M-V": 289.9, "PBE0-D3(BJ)": 276.9, "r²SCAN-D4": 273.7, "ωB97M(2)": 299.9, "CCSD(T)": 291.3, "ωB97M-V in PySCF": 289.5}, "agreement": "They agree on its sign, and span 26 kJ/mol, or 9% of ωB97M-V's.", "the_same_in_plane_waves": {"rev-vdW-DF2": 256.2, "r²SCAN+rVV10": 273.3, "optB88-vdW": 262.2, "RPBE": 255.8}, "PBE0-D3(BJ)_entropy_at_298_K_and_1_bar_J_per_mol_K": 7}, "in_PBE0-D3(BJ)": {"imaginary_wavenumber_cm⁻¹": 1386, "breaking": [{"bond": "Si–H", "length_Å": 1.679, "PBE0_order": 0.77}, {"bond": "Si–H", "length_Å": 1.504, "PBE0_order": 0.7}], "forming": [{"bond": "H–H", "length_Å": 1.199, "PBE0_order": 0.19}], "atoms_Å": "Br 0.000 0.000 0.000; Si -1.947 -0.533 0.918; H -2.909 -1.217 -0.014; H -2.009 -2.000 0.103; Br -1.708 -1.530 2.884"}}, "forward_rate_at_300_°C": {"log10_per_s_in_100_Pa_of_N2": {"ωB97M-V": -13.2, "PBE0-D3(BJ)": -12.0, "r²SCAN-D4": -11.8, "ωB97M(2)": -14.1, "CCSD(T)": -13.3}, "in_ωB97M-V": {"at_high_pressure": {"log10_per_s": -13.0, "Arrhenius_energy_kJ_per_mol": 294, "log10_of_the_prefactor_per_s": 13.8}, "log10_of_the_share_of_10_Pa_of_this_reactant_that_this_step_alone_would_split_at_equilibrium": -0.9}}}, {"reaction": "SiH2Br2 → SiHBr2 + H", "how": "a covalent bond breaks", "products_less_the_molecule": {"enthalpy_at_298_K_kJ_per_mol": {"ωB97M-V": 376.9, "PBE0-D3(BJ)": 353.9, "r²SCAN-D4": 354.0, "ωB97M(2)": 377.6, "CCSD(T)": 377.3, "ωB97M-V in PySCF": 377.6}, "agreement": "They agree on its sign, and span 24 kJ/mol, or 6% of ωB97M-V's.", "the_same_in_plane_waves": {"rev-vdW-DF2": 359.0, "r²SCAN+rVV10": 354.0, "optB88-vdW": 358.5, "RPBE": 337.7}, "PBE0-D3(BJ)_entropy_at_298_K_and_1_bar_J_per_mol_K": 124}, "ceiling_on_the_forward_rate_at_300_°C": {"log10_per_s_in_100_Pa_of_N2": {"ωB97M-V": -19.4, "PBE0-D3(BJ)": -17.4, "r²SCAN-D4": -17.5, "ωB97M(2)": -19.4, "CCSD(T)": -19.4}, "in_ωB97M-V": {"at_high_pressure": {"log10_per_s": -17.2, "Arrhenius_energy_kJ_per_mol": 378, "log10_of_the_prefactor_per_s": 17.2}, "log10_of_the_share_of_10_Pa_of_this_reactant_that_this_step_alone_would_split_at_equilibrium": -11.9}}}, {"reaction": "SiH2Br2 → SiH2Br + Br", "how": "a covalent bond breaks", "products_less_the_molecule": {"enthalpy_at_298_K_kJ_per_mol": {"ωB97M-V": 380.7, "PBE0-D3(BJ)": 375.6, "r²SCAN-D4": 373.9, "ωB97M(2)": 387.2, "CCSD(T)": 382.7, "ωB97M-V in PySCF": 383.6}, "agreement": "They agree on its sign, and span 13 kJ/mol, or 3% of ωB97M-V's.", "the_same_in_plane_waves": {"rev-vdW-DF2": 370.2, "r²SCAN+rVV10": 376.3, "optB88-vdW": 367.0, "RPBE": 346.0}, "spin–orbit_shift_within_those_kJ_per_mol (only degenerate radicals' and atoms' first-order lowering)": -15.4, "PBE0-D3(BJ)_entropy_at_298_K_and_1_bar_J_per_mol_K": 139}, "ceiling_on_the_forward_rate_at_300_°C": {"log10_per_s_in_100_Pa_of_N2": {"ωB97M-V": -19.9, "PBE0-D3(BJ)": -19.4, "r²SCAN-D4": -19.3, "ωB97M(2)": -20.4, "CCSD(T)": -20.0}, "in_ωB97M-V": {"at_high_pressure": {"log10_per_s": -17.7, "Arrhenius_energy_kJ_per_mol": 379, "log10_of_the_prefactor_per_s": 16.9}, "log10_of_the_share_of_10_Pa_of_this_reactant_that_this_step_alone_would_split_at_equilibrium": -11.7}}}], "these_channels_together": {"conditions": "10 Pa of the vapour in 100 Pa of N2. In ωB97M-V at 300 °C the fastest is SiH2Br2 → SiHBr + HBr, which has the rate of its saddle. It's for single molecules, with no oligomer counted.", "fastest_of_them_at_300_°C": {"ωB97M-V": "SiH2Br2 → SiHBr + HBr", "PBE0-D3(BJ)": "SiH2Br2 → SiHBr + HBr", "r²SCAN-D4": "SiH2Br2 → SiBr2 + H2", "ωB97M(2)": "SiH2Br2 → SiHBr + HBr", "CCSD(T)": "SiH2Br2 → SiHBr + HBr"}, "log10_of_the_forward_rate_per_s": {"100 °C": {"ωB97M-V": -24.3, "PBE0-D3(BJ)": -24.1, "r²SCAN-D4": -24.8, "ωB97M(2)": -25.2, "CCSD(T)": -24.3}, "200 °C": {"ωB97M-V": -16.3, "PBE0-D3(BJ)": -16.2, "r²SCAN-D4": -16.7, "ωB97M(2)": -17.0, "CCSD(T)": -16.3}, "300 °C": {"ωB97M-V": -11.2, "PBE0-D3(BJ)": -11.2, "r²SCAN-D4": -11.5, "ωB97M(2)": -11.8, "CCSD(T)": -11.2}, "400 °C": {"ωB97M-V": -7.7, "PBE0-D3(BJ)": -7.7, "r²SCAN-D4": -7.9, "ωB97M(2)": -8.2, "CCSD(T)": -7.7}}, "spread_across_methods_in_powers_of_ten": {"100 °C": 1.1, "200 °C": 0.8, "300 °C": 0.6, "400 °C": 0.5}, "°C_at_which_the_forward_rate_reaches_0.01_per_s": {"ωB97M-V": 680, "PBE0-D3(BJ)": 675, "r²SCAN-D4": 685, "ωB97M(2)": 705, "CCSD(T)": 680}, "°C_at_which_SiH2Br2 → SiHBr + HBr_alone_would_split_1%_of_10_Pa_of_its_reactant_at_equilibrium": {"ωB97M-V": 585, "PBE0-D3(BJ)": 635, "r²SCAN-D4": 660, "ωB97M(2)": 605, "CCSD(T)": 600}}, "species": [{"species": "SiH2Br2", "spin_in_ωB97M-V": "singlet", "in_PBE0-D3(BJ)": {"bond_lengths_Å": {"Si–Br": [2.21], "Si–H": [1.48]}, "dipole_moment_D": 1.04, "highest_filled_level_eV": -8.6, "orbital_gap_eV": 7.78, "zero_point_energy_kJ_per_mol": 50.9, "entropy_at_298_K_J_per_mol_K": 310, "atoms_Å": "Br 0.000 0.000 0.000; Si -1.652 -1.275 0.712; H -2.926 -0.645 0.318; H -1.481 -2.622 0.134; Br -1.615 -1.452 2.909"}}, {"species": "Br", "spin_in_ωB97M-V": "doublet"}, {"species": "SiH2Br", "spin_in_ωB97M-V": "doublet", "in_PBE0-D3(BJ)": {"bond_lengths_Å": {"Si–H": [1.49], "Si–Br": [2.21]}, "atoms_Å": "Si 0.000 0.000 0.000; H 0.901 0.367 -1.125; H -0.111 -1.477 0.134; Br -2.015 0.822 -0.413"}}, {"species": "SiHBr2", "spin_in_ωB97M-V": "doublet", "in_PBE0-D3(BJ)": {"bond_lengths_Å": {"Si–Br": [2.21], "Si–H": [1.49]}, "atoms_Å": "Br 0.000 0.000 0.000; Si -1.022 -0.689 -1.837; H -1.131 -2.172 -1.766; Br -3.073 0.130 -1.963"}}, {"species": "H", "spin_in_ωB97M-V": "doublet"}, {"species": "HBr", "spin_in_ωB97M-V": "singlet", "in_PBE0-D3(BJ)": {"bond_lengths_Å": {"Br–H": [1.42]}, "atoms_Å": "Br 0.000 0.000 0.000; H 1.057 0.935 -0.142"}}, {"species": "SiHBr", "spin_in_ωB97M-V": "singlet", "in_PBE0-D3(BJ)": {"bond_lengths_Å": {"Si–H": [1.53], "Si–Br": [2.24]}, "atoms_Å": "Si 0.000 0.000 0.000; H 1.234 0.810 0.393; Br 1.185 -1.780 -0.675"}}, {"species": "SiBr2", "spin_in_ωB97M-V": "singlet", "in_PBE0-D3(BJ)": {"bond_lengths_Å": {"Si–Br": [2.25]}, "atoms_Å": "Br 0.000 0.000 0.000; Si 0.716 -1.198 -1.760; Br 0.025 -3.267 -1.229"}}, {"species": "H2", "spin_in_ωB97M-V": "singlet", "in_PBE0-D3(BJ)": {"bond_lengths_Å": {"H–H": [0.74]}, "atoms_Å": "H 0.000 0.000 0.000; H -0.017 0.678 -0.309"}}], "relaxed_again_in_plane_waves": {"method": "From the same search, relaxed in rev-vdW-DF2 with the spin held, and with vibrations by finite differences. Its entropy is harmonic, at 1 bar, with softer modes raised to 50 cm⁻¹.", "species": [{"species": "SiH2Br2", "in_rev-vdW-DF2": {"spin": "singlet", "entropy_at_298_K_J_per_mol_K": 312, "wavenumbers_cm⁻¹_(imaginary_as_negative)": "113 380 445 528 660 805 912 2190 2211"}}]}, "run_times": ["search over shapes, conformers and spins, with the learned potential OrbMol-v2, 7 runs (2 to 5 atoms): 8 to 21 s each on 4 vCPUs (AMD EPYC, Intel Xeon).", "rev-vdW-DF2 relaxations and vibrations in plane waves, in our DFT code (5 atoms): 276 s on 8 vCPUs (AMD EPYC).", "single points in four functionals in plane waves, in our DFT code, 13 runs (1 to 5 atoms): 44 to 257 s each on 8 vCPUs (AMD EPYC).", "PBE0-D3(BJ) relaxations and vibrations, in our DFT code, 9 runs (1 to 5 atoms): 3 to 184 s each on 4 vCPUs (AMD EPYC).", "single points in four functionals, with PBE0's charges and bond orders, in our DFT code, 12 runs (1 to 5 atoms): 4 to 54 s each on 4 vCPUs (AMD EPYC).", "survey of the ways to fall apart, with the learned potential OrbMol-v2 (5 atoms): 17 s on 4 vCPUs (AMD EPYC).", "CCSD(T) in a triple-zeta basis, and MP2 in a quadruple-zeta one, in our DFT code, 6 runs (3 to 5 atoms): 6 to 44 s each on 8 vCPUs (AMD EPYC).", "CCSD(T) in a triple-zeta basis, and MP2 in a quadruple-zeta one, in our DFT code, 6 runs (1 to 4 atoms): 2 to 17 s each on 4 vCPUs (AMD EPYC).", "search for a saddle point, with the learned potential OrbMol-v2, 2 runs (5 atoms): 39 s each on 4 vCPUs (Intel Xeon).", "PBE0-D3(BJ) saddle search and vibrations, in our DFT code, 2 runs (5 atoms): 143 to 181 s each on 4 vCPUs (AMD EPYC).", "ωB97M-V saddle search, relaxations and vibrations, in our DFT code (5 atoms): 576 s on 4 vCPUs (AMD EPYC)."]}